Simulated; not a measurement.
{"formula": "Ra2OAtF", "space_group": "C2/m", "property": "refractive index and optical absorption", "method": {"name": "r²SCAN+rVV10 by independent particles, moved to HSE06's gap, without excitons, local fields, phonons or spin–orbit coupling", "program": "dft", "known_error": "In our tests on 54 crystals with direct gaps over 1.2 eV, it missed the refractive index measured below the gap by 3% on average, while Abbe numbers were about a quarter too high, and absorption near the edge was often only half the measured."}, "notes": ["If p, d or f levels of At form a band edge, spin–orbit coupling mixes them, which can brighten a weak or forbidden transition, though not one that parity forbids, and can shrink the spread between polarisations.", "The onsets share the error of HSE06's gap. We have no test against measurement on compounds of Po or At, and in our tests on 56 of Tl, Pb or Bi, HSE06 without spin–orbit coupling missed the measured gap by 0.5 eV on average, and was usually too wide.", "The remaining notes are on the crystal's structure and ground state.", "Nearly all the compounds of At and Ra from which the hull is built are copies of like elements' compounds, so a missing competing phase is likelier than usual.", "Spin–orbit coupling, left out unless a result names it, is strong in At. In our r²SCAN tests it raised four astatides' formation energies by 0.2 eV per At atom, lowered KAtF₄'s by as much, and narrowed the astatides' gaps by up to 0.9 eV.", "The gap in r²SCAN+rVV10 is typically 20 to 30% too narrow, by our tests."], "caution": "Some of these results are doubtful; see the notes after them.", "structure": {"cell": {"a": 14.648, "b": 4.484, "c": 11.033, "beta": 119.41}, "sites": [["Ra", "4i", 0.0345, 0, 0.3002], ["Ra", "4i", 0.349, 0, 0.9406], ["O", "4i", 0.469, 0, 0.8265], ["At", "4i", 0.3294, 0, 0.3664], ["F", "4i", 0.1534, 0, 0.9311]], "relaxed_in": "r²SCAN+rVV10", "starting_structure": "a guess, made by putting other elements into another crystal's structure, with its cell estimated from like compounds, by learned potentials and a fit to DFT's volumes"}, "values": {"refractive_index_at_long_wavelengths": 1.9, "electronic_permittivity": 3.62, "refractive_index_at_589_nm": 1.95, "refractive_index_at_589_nm_by_polarisation": {"at 29° from a": 1.93, "at 59° from c": 1.97, "along b": 1.97}, "birefringence_at_long_wavelengths": 0.034, "birefringence_at_589_nm": 0.042, "abbe_number": 25, "onset_of_direct_absorption_at_1_per_μm_eV": 3.82, "onset_above_band_gap_eV": 0.37, "onset_of_direct_absorption_at_10_per_μm_eV": 4.91, "direct_absorption_at_589_nm_per_μm": 0, "efficiency_of_an_ideal_solar_cell_0.5_μm_thick_by_direct_absorption_percent": 0.3}, "ground_state": {"method": "r²SCAN+rVV10", "program": "dft", "energy_above_hull_meV_per_atom": 0, "magnetic_order": "none"}, "notes_on_the_results": {"notes": ["Every transition is moved up by 0.82 eV, which makes the least direct gap 3.64 eV, as in HSE06. The band gap in HSE06 is 3.46 eV, and without phonons nothing is absorbed between the two.", "The transition across r²SCAN+rVV10's least direct gap, at Γ, is forbidden or nearly so: its Kane energy 2|p|²/m is under 0.01 eV. The first transition at that point whose mean Kane energy is 1 eV or more lies 0.06 eV higher.", "Some polarisation reaches 1 per μm at 3.73 eV, and at 4.06 eV all of them do, a spread of 0.33 eV. The first polarisation lies nearly perpendicular to the bc plane and the last at 14° from c, 84° apart.", "Up to 11 eV, the mean ε₂, smoothed by 0.1 eV, has a peak of 6.2 at 7.0 eV.", "Spin–orbit coupling, which is left out, narrows the least direct gap by 0.63 eV, and may move the onsets by as much. A solar cell's efficiency could be far from this one."]}, "run_times": {"this_property": ["HSE06 single point with band energies (10 atoms, 30 k-points, bands at 5 k-points): 24 s on 32 vCPUs (Intel Xeon).", "r²SCAN+rVV10 single point with independent-particle optics, 2 runs (10 atoms, 81 k-points): 1.8 min (1 k-point for the optics, 44 empty bands) and 28 min (76 empty bands, k·p interpolation between the k-points) on 4 vCPUs (Intel Xeon).", "Together these used 2.2 vCPU-hours."]}}